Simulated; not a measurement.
{"formula": "Sr2Mo2O5N", "space_group": "Pmmm", "property": "band gap", "method": {"name": "HSE06, without phonons or spin–orbit coupling", "program": "dft", "known_error": "In our tests HSE06 left no gap in two magnets that are measured to have one of about 1 eV or more."}, "notes": ["The calculation keeps the crystal's symmetry, so it could miss a gap that needs orbitals or charges to order, or atoms to pair.", "Spin–orbit coupling, which is left out, can open a gap in a partly filled 4d or 5d shell.", "An atomic sphere holds only a third to three quarters of a 4d or 5d ion's spin.", "The remaining notes are on the crystal's structure and ground state.", "r²SCAN+U can choose the wrong magnetic order, or give one to a crystal that really has none."], "caution": "Some of these results are doubtful; see the notes after them.", "values": {"band_gap_eV": 0.0, "sizes_of_the_largest_moments_within_atomic_spheres_μB": {"Mo": 0.8}}, "structure": {"cell": {"a": 3.941, "b": 4.059, "c": 7.982}, "sites": [["Sr", "2q", 0, 0, 0.257], ["Mo", "1f", 0.5, 0.5, 0], ["Mo", "1h", 0.5, 0.5, 0.5], ["O", "1b", 0.5, 0, 0], ["O", "1d", 0.5, 0, 0.5], ["O", "1e", 0, 0.5, 0], ["O", "2t", 0.5, 0.5, 0.2482], ["N", "1g", 0, 0.5, 0.5]], "relaxed_in": "r²SCAN+U (U = 2.7 eV on Mo)", "starting_structure": "a calculated one from the Open Quantum Materials Database"}, "ground_state": {"method": "r²SCAN+U", "program": "dft", "energy_above_hull_meV_per_atom": 60, "band_gap_eV": 0.0, "magnetic_order": "antiferromagnetic"}, "notes_on_the_results": {"notes": ["Those differ slightly, which adds to the error of any difference between the runs, and can by itself fail a check.", "The remaining notes are on the crystal's structure and ground state.", "Another structure of this formula, one from OQMD in space group P4/mmm, lies 52 meV per atom below the crystal.", "The crystal comes out as a metal with its U, which suits insulators: a U favours moments, and an order of charges or orbitals that would open a gap can be missed."]}, "run_times": {"this_property": ["HSE06 single point with band energies, 2 runs (20 atoms, 72 k-points, bands at 5 k-points, spin-polarised): 2.5 to 5.9 min each on 16 vCPUs (Intel Xeon).", "PBEsol+U single point, 6 runs (20 atoms, 12 k-points, spin-polarised): 11 to 22 s each on 4 vCPUs (Intel Xeon), summing to 93 s.", "PBEsol+U search for the lowest filling of the orbitals (20 atoms, 12 k-points, spin-polarised, light settings): 4.9 min on 4 vCPUs (Intel Xeon).", "PBEsol+U single point (20 atoms, 12 k-points, spin-polarised): 18 s on 4 vCPUs (Intel Xeon).", "Together these used 2.7 vCPU-hours."]}}